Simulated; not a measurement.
{"material": "Ni(001) on SiO₂(111) (α-cristobalite structure)", "family": "metal films on oxides and halides", "design": {"metal": "Ni(001)", "substrate": "cristobalite-SiO2(111)"}, "interface": "Ni(001) on SiO₂(111) (α-cristobalite structure)", "metal_structure": "fcc", "model": "A clean film on a clean face, at 0 K. It is strained to a common cell with at least six of its atoms to a layer, and never to a smaller one or a multiple of that, even where the two lattices match, so it usually meets the face at many different sites. The work of adhesion is the work to part them, or twice the metal's surface energy if that is less. The contact angle follows from it by the Young–Dupré equation.", "method": "r²SCAN+rVV10 with PAW, in the DFT code. The learned potential PET-MAD searched for the face's reconstruction and the film's placing, and DFT relaxed the lowest that it found, with the ceramic's lower half held and the film's outer layers rigid. There is no dipole correction. The film was laid on two reconstructions. The first is from a search of the face's smallest cell, and the second is the lowest that fits this cell from further searches, of larger cells too. The work is counted from the more stable interface, which is the first, to the lower of the two bare slabs and of the two free films. The structures, the distances and the work before the sides relax are that interface's. Each material's crystal, the ceramic's surface energy and the metal's were calculated once beforehand, and aren't among this design's timed runs. The crystals are from the DFT code, and a surface energy whose method isn't given above is from the DFT code.", "check_against_measurements": {"summary": "The work of adhesion was compared with published wetting, mostly read at second hand (Harding 1970, Ogino 1973, Li 1992, Gladkikh 2015, and others). Nearly all is of liquid drops, whose works were divided by 0.78, the median ratio of the liquids' measured tensions to the calculated surface energies. On 46 pairs, changes were 0.73 J/m² off, against 0.84 for predicting none, but changes of substrate alone were no better than predicting none, and Fe, Co and Ni on silica came out about 1 J/m² too low. So the least change is supported only for a change of metal. A single contact angle, fitted to all pairs, does better, at 0.60. Pairs that reacted in the laboratory were left out, though some are allowed here, such as Ti on MgO. The angle was not scored, and the height and the barrier are unchecked. Three pairs that were found later, on Y₂O₃ and BaTiO₃, were missed by 0.4 to 0.6 J/m², and leave those figures nearly as they are. Only 16 of the listed crystals were compared, so the rest are unchecked, as are films of Sb, Bi and compounds.", "properties": {"work of adhesion": {"bar": "missed, with an error in a change of 0.73 J/m² where at most 0.45 was allowed, and 73% of signs right where 80% were needed", "least_change_taken_as_resolved": "0.8 J/m²"}}, "failed": {"a work of adhesion's change between two substrates": "an error in a change of 0.68 J/m², against a bar of 0.45 and 0.60 for predicting no change"}}, "warnings": ["The pair was screened for reactions by a potential with no spin, which can miss this metal's."], "caution": "Some of these results are doubtful; see the notes after them.", "work_of_adhesion_J_per_m2": 0.47, "work_to_part_J_per_m2": 0.47, "work_to_part_before_sides_relax_J_per_m2": 1.92, "work_to_part_by_PET_MAD_J_per_m2": null, "given_back_as_sides_relax_J_per_m2": null, "contact_angle_degrees": 147, "metal_surface_energy_J_per_m2": 2.91, "ceramic_surface_energy_mean_of_both_faces_J_per_m2": null, "first_layer_above_highest_ceramic_atom_angstrom": 1.69, "first_layer_to_nearest_ceramic_atom": {"Ni–Si": {"least_angstrom": 2.2, "mean_angstrom": 3.2, "film_atoms": 18, "film_atoms_near_the_least": 3, "near_means_within_angstrom": 0.35}, "Ni–O": {"least_angstrom": 1.96, "mean_angstrom": 2.76, "film_atoms": 18, "film_atoms_near_the_least": 7, "near_means_within_angstrom": 0.35}}, "in_the_top_angstrom_of_a_cell_of_the_bare_face": "3 O and 1 Si, for the reconstruction under the film", "area_angstrom2": 105.0, "film_principal_strains": [0.0312, -0.0582], "angle_as_laid_between_film_shortest_in_plane_bond_and_face_shortest_repeat_degrees": 0.0, "k_mesh": [4, 2, 1], "electron_barrier_with_HSE06_edges_eV": 4.41, "ceramic_HSE06_gap_on_its_mesh_eV": 7.63, "barrier_range_over_the_middle_atoms_eV": 0.62, "barrier_definition": "The bulk's HSE06 conduction edge, lined up on the electrostatic potential at the slab's middle atoms, less the slab's r²SCAN+rVV10 Fermi level. The range is the span of those atoms' line-ups. That span is between single sites of a thin, relaxed slab, and isn't the mean's error. In 173 test designs the innermost atoms alone moved the mean by at most about 0.25 eV.", "crystals": ["SiO₂ is indexed in P41212, with a = 4.897 Å, c = 6.746 Å, as DFT relaxed it. It started from the Crystallography Open Database's entry 9009686, which PET-MAD relaxed first."], "structure_relaxed_by_PET_MAD": {"cell_angstrom": [[6.925, 0.0, 0.0], [0.0, 15.165, 0.0], [0.0, 0.0, 29.851]], "elements": ["Si", "Si", "O", "O", "O", "O", "O", "O", "Si", "Si", "O", "O", "O", "O", "O", "O", "Si", "Si", "O", "O", "Si", "Si", "O", "O", "Si", "Si", "O", "O", "O", "O", "O", "O", "Si", "Si", "O", "O", "O", "O", "O", "O", "Si", "Si", "O", "O", "Si", "Si", "O", "O", "Si", "Si", "O", "O", "O", "O", "O", "O", "Si", "Si", "O", "O", "O", "O", "O", "O", "Si", "Si", "O", "O", "Si", "Si", "O", "O", "Si", "Si", "O", "O", "O", "O", "O", "O", "Si", "Si", "O", "O", "O", "O", "O", "O", "Si", "Si", "O", "O", "Si", "Si", "O", "O", "Ni", "Ni", "Ni", "Ni", "Ni", "Ni", "Ni", "Ni", "Ni", "Ni", "Ni", "Ni", "Ni", "Ni", "Ni", "Ni", "Ni", "Ni", "Ni", "Ni", "Ni", "Ni", "Ni", "Ni", "Ni", "Ni", "Ni", "Ni", "Ni", "Ni", "Ni", "Ni", "Ni", "Ni", "Ni", "Ni", "Ni", "Ni", "Ni", "Ni", "Ni", "Ni", "Ni", "Ni", "Ni", "Ni", "Ni", "Ni", "Ni", "Ni", "Ni", "Ni", "Ni", "Ni", "Ni", "Ni", "Ni", "Ni", "Ni", "Ni", "Ni", "Ni", "Ni", "Ni", "Ni", "Ni", "Ni", "Ni", "Ni", "Ni", "Ni", "Ni"], "positions_angstrom": [[4.87, 2.553, 6.587], [1.407, 10.136, 6.587], [4.514, 3.784, 5.529], [1.052, 11.367, 5.529], [6.15, 6.009, 5.5], [2.687, 13.591, 5.5], [5.914, 1.303, 6.311], [2.451, 8.885, 6.311], [4.799, 5.378, 5.773], [1.336, 12.96, 5.773], [3.436, 1.876, 6.882], [6.899, 9.458, 6.882], [5.54, 3.483, 7.754], [2.077, 11.066, 7.754], [3.511, 6.26, 6.253], [0.048, 13.843, 6.253], [3.191, 7.64, 7.12], [6.654, 0.058, 7.12], [1.288, 3.142, 7.768], [4.75, 10.724, 7.768], [2.195, 1.812, 7.914], [5.657, 9.394, 7.914], [1.179, 0.565, 7.672], [4.642, 8.147, 7.672], [0.019, 3.789, 8.517], [3.481, 11.372, 8.517], [0.3, 5.366, 8.651], [3.763, 12.949, 8.651], [2.214, 7.22, 8.347], [5.677, 14.802, 8.347], [2.909, 1.812, 9.36], [6.372, 9.394, 9.36], [1.39, 6.3, 9.413], [4.853, 13.882, 9.413], [6.722, 3.077, 9.958], [3.26, 10.66, 9.958], [2.387, 5.367, 10.265], [5.85, 12.949, 10.265], [0.516, 7.231, 10.412], [3.979, 14.813, 10.412], [3.456, 1.141, 10.718], [6.918, 8.723, 10.718], [4.715, 4.555, 10.861], [1.253, 12.137, 10.861], [5.622, 3.244, 11.119], [2.16, 10.826, 11.119], [4.715, 1.932, 11.377], [1.253, 9.515, 11.377], [3.463, 5.339, 11.508], [0.0, 12.921, 11.508], [4.04, 6.785, 11.888], [0.581, 14.372, 11.858], [2.293, 1.159, 11.808], [5.734, 8.754, 11.783], [6.45, 3.413, 12.515], [2.979, 10.989, 12.517], [1.484, 0.165, 12.78], [4.962, 7.758, 12.782], [2.695, 4.743, 12.796], [6.067, 12.387, 12.765], [6.042, 6.986, 13.689], [2.498, 14.521, 13.727], [0.448, 1.084, 13.588], [3.931, 8.672, 13.604], [6.94, 2.607, 13.82], [3.47, 10.19, 13.825], [1.23, 6.05, 14.741], [4.65, 13.65, 14.814], [2.093, 4.769, 14.312], [5.511, 12.385, 14.301], [1.225, 3.415, 14.51], [4.657, 11.026, 14.516], [6.66, 6.782, 15.201], [3.117, 14.371, 15.238], [3.9, 0.65, 15.783], [0.596, 8.122, 15.883], [5.674, 2.43, 14.829], [2.209, 10.015, 14.841], [3.442, 4.607, 15.238], [6.922, 12.158, 15.103], [5.081, 1.657, 16.097], [1.702, 9.226, 16.14], [6.064, 5.267, 15.827], [2.544, 12.85, 15.891], [6.148, 0.737, 16.988], [2.936, 8.461, 16.983], [4.776, 3.12, 17.011], [1.198, 10.668, 16.985], [4.646, 4.666, 16.277], [1.104, 12.221, 16.241], [1.666, -0.014, 16.021], [5.233, 7.575, 15.946], [4.36, 7.548, 17.251], [0.651, 15.02, 17.21], [4.069, 5.793, 17.446], [0.344, 13.312, 17.301], [10.037, 26.02, 19.195], [9.901, 23.554, 19.03], [9.925, 20.751, 19.097], [9.969, 18.257, 19.187], [10.055, 15.779, 19.148], [10.056, 28.462, 19.184], [7.721, 25.691, 18.961], [7.607, 23.227, 19.154], [7.654, 20.768, 19.177], [7.699, 18.264, 19.184], [7.798, 15.771, 19.241], [7.749, 28.386, 19.158], [12.313, 25.887, 19.183], [12.261, 23.412, 19.122], [12.309, 20.944, 19.088], [12.298, 18.384, 18.988], [12.398, 15.771, 19.011], [12.322, 28.374, 19.187], [11.177, 27.184, 20.899], [11.139, 24.635, 20.87], [11.112, 22.136, 20.834], [11.151, 19.579, 20.845], [11.196, 17.048, 20.822], [11.204, 14.569, 20.842], [8.85, 27.149, 20.866], [8.829, 24.634, 20.855], [8.833, 22.103, 20.833], [8.84, 19.58, 20.872], [8.88, 17.046, 20.909], [8.889, 14.488, 20.901], [6.57, 27.104, 20.849], [6.544, 24.616, 20.843], [6.502, 22.064, 20.878], [6.505, 19.536, 20.831], [6.541, 17.045, 20.847], [6.564, 14.508, 20.874], [10.007, 25.891, 22.618], [10.007, 23.363, 22.618], [10.007, 20.836, 22.618], [10.007, 18.308, 22.618], [10.007, 15.781, 22.618], [10.007, 28.418, 22.618], [7.698, 25.891, 22.618], [7.698, 23.363, 22.618], [7.698, 20.836, 22.618], [7.698, 18.308, 22.618], [7.698, 15.781, 22.618], [7.698, 28.418, 22.618], [12.315, 25.891, 22.618], [12.315, 23.363, 22.618], [12.315, 20.836, 22.618], [12.315, 18.308, 22.618], [12.315, 15.781, 22.618], [12.315, 28.418, 22.618], [11.161, 27.155, 24.351], [11.161, 24.627, 24.351], [11.161, 22.1, 24.351], [11.161, 19.572, 24.351], [11.161, 17.045, 24.351], [11.161, 14.517, 24.351], [8.853, 27.155, 24.351], [8.853, 24.627, 24.351], [8.853, 22.1, 24.351], [8.853, 19.572, 24.351], [8.853, 17.045, 24.351], [8.853, 14.517, 24.351], [6.544, 27.155, 24.351], [6.544, 24.627, 24.351], [6.544, 22.1, 24.351], [6.544, 19.572, 24.351], [6.544, 17.045, 24.351], [6.544, 14.517, 24.351]]}, "structure_relaxed_by_DFT": {"cell_angstrom": [[6.925, 0.0, 0.0], [0.0, 15.165, 0.0], [0.0, 0.0, 29.851]], "elements": ["Si", "Si", "O", "O", "O", "O", "O", "O", "Si", "Si", "O", "O", "O", "O", "O", "O", "Si", "Si", "O", "O", "Si", "Si", "O", "O", "Si", "Si", "O", "O", "O", "O", "O", "O", "Si", "Si", "O", "O", "O", "O", "O", "O", "Si", "Si", "O", "O", "Si", "Si", "O", "O", "Si", "Si", "O", "O", "O", "O", "O", "O", "Si", "Si", "O", "O", "O", "O", "O", "O", "Si", "Si", "O", "O", "Si", "Si", "O", "O", "Si", "Si", "O", "O", "O", "O", "O", "O", "Si", "Si", "O", "O", "O", "O", "O", "O", "Si", "Si", "O", "O", "Si", "Si", "O", "O", "Ni", "Ni", "Ni", "Ni", "Ni", "Ni", "Ni", "Ni", "Ni", "Ni", "Ni", "Ni", "Ni", "Ni", "Ni", "Ni", "Ni", "Ni", "Ni", "Ni", "Ni", "Ni", "Ni", "Ni", "Ni", "Ni", "Ni", "Ni", "Ni", "Ni", "Ni", "Ni", "Ni", "Ni", "Ni", "Ni", "Ni", "Ni", "Ni", "Ni", "Ni", "Ni", "Ni", "Ni", "Ni", "Ni", "Ni", "Ni", "Ni", "Ni", "Ni", "Ni", "Ni", "Ni", "Ni", "Ni", "Ni", "Ni", "Ni", "Ni", "Ni", "Ni", "Ni", "Ni", "Ni", "Ni", "Ni", "Ni", "Ni", "Ni", "Ni", "Ni"], "positions_angstrom": [[4.87, 2.553, 6.587], [1.407, 10.136, 6.587], [4.514, 3.784, 5.529], [1.052, 11.367, 5.529], [6.15, 6.009, 5.5], [2.687, 13.591, 5.5], [5.914, 1.303, 6.311], [2.451, 8.885, 6.311], [4.799, 5.378, 5.773], [1.336, 12.96, 5.773], [3.436, 1.876, 6.882], [6.899, 9.458, 6.882], [5.54, 3.483, 7.754], [2.077, 11.066, 7.754], [3.511, 6.26, 6.253], [0.048, 13.843, 6.253], [3.191, 7.64, 7.12], [6.654, 0.058, 7.12], [1.288, 3.142, 7.768], [4.75, 10.724, 7.768], [2.195, 1.812, 7.914], [5.657, 9.394, 7.914], [1.179, 0.565, 7.672], [4.642, 8.147, 7.672], [0.019, 3.789, 8.517], [3.481, 11.372, 8.517], [0.3, 5.366, 8.651], [3.763, 12.949, 8.651], [2.214, 7.22, 8.347], [5.677, 14.802, 8.347], [2.909, 1.812, 9.36], [6.372, 9.394, 9.36], [1.39, 6.3, 9.413], [4.853, 13.882, 9.413], [6.722, 3.077, 9.958], [3.26, 10.66, 9.958], [2.387, 5.367, 10.265], [5.85, 12.949, 10.265], [0.516, 7.231, 10.412], [3.979, 14.813, 10.412], [3.456, 1.141, 10.718], [6.918, 8.723, 10.718], [4.715, 4.555, 10.861], [1.253, 12.137, 10.861], [5.622, 3.244, 11.119], [2.16, 10.826, 11.119], [4.715, 1.932, 11.377], [1.253, 9.515, 11.377], [3.463, 5.339, 11.508], [0.0, 12.921, 11.508], [4.024, 6.792, 11.879], [0.566, 14.381, 11.844], [2.29, 1.163, 11.806], [5.724, 8.765, 11.771], [6.463, 3.426, 12.503], [2.992, 11.001, 12.506], [1.472, 0.167, 12.769], [4.957, 7.76, 12.765], [2.692, 4.725, 12.783], [6.056, 12.388, 12.759], [6.052, 6.974, 13.641], [2.481, 14.499, 13.702], [0.441, 1.088, 13.582], [3.932, 8.674, 13.595], [6.934, 2.613, 13.81], [3.468, 10.191, 13.812], [1.23, 6.058, 14.713], [4.633, 13.652, 14.814], [2.082, 4.768, 14.296], [5.492, 12.388, 14.293], [1.217, 3.414, 14.516], [4.646, 11.024, 14.52], [6.654, 6.78, 15.165], [3.086, 14.372, 15.224], [3.866, 0.663, 15.745], [0.591, 8.12, 15.867], [5.646, 2.45, 14.791], [2.19, 10.015, 14.8], [3.428, 4.622, 15.22], [6.906, 12.156, 15.084], [5.048, 1.672, 16.053], [1.694, 9.233, 16.104], [6.062, 5.257, 15.784], [2.523, 12.852, 15.894], [6.131, 0.76, 16.917], [2.942, 8.475, 16.932], [4.732, 3.127, 16.974], [1.199, 10.675, 16.95], [4.638, 4.68, 16.244], [1.075, 12.233, 16.23], [1.632, -0.031, 15.979], [5.222, 7.568, 15.871], [4.379, 7.581, 17.198], [0.623, 15.044, 17.184], [4.102, 5.816, 17.414], [0.287, 13.323, 17.278], [10.039, 25.98, 19.184], [9.934, 23.522, 19.016], [9.922, 20.754, 19.058], [9.981, 18.245, 19.13], [10.046, 15.742, 19.148], [10.075, 28.436, 19.173], [7.711, 25.713, 18.942], [7.629, 23.254, 19.159], [7.665, 20.787, 19.169], [7.708, 18.291, 19.162], [7.79, 15.782, 19.24], [7.798, 28.454, 19.145], [12.322, 25.855, 19.163], [12.272, 23.384, 19.124], [12.329, 20.898, 19.073], [12.339, 18.348, 18.967], [12.382, 15.74, 18.964], [12.348, 28.36, 19.089], [11.205, 27.17, 20.862], [11.145, 24.623, 20.858], [11.125, 22.113, 20.823], [11.164, 19.557, 20.812], [11.205, 17.03, 20.796], [11.226, 14.543, 20.824], [8.869, 27.142, 20.852], [8.837, 24.628, 20.839], [8.845, 22.095, 20.831], [8.864, 19.568, 20.853], [8.897, 17.057, 20.883], [8.901, 14.485, 20.902], [6.587, 27.105, 20.812], [6.552, 24.616, 20.841], [6.514, 22.065, 20.872], [6.521, 19.536, 20.835], [6.551, 17.049, 20.833], [6.57, 14.503, 20.859], [10.019, 25.883, 22.625], [10.019, 23.355, 22.625], [10.019, 20.828, 22.625], [10.019, 18.3, 22.625], [10.019, 15.773, 22.625], [10.019, 28.41, 22.625], [7.71, 25.883, 22.625], [7.71, 23.355, 22.625], [7.71, 20.828, 22.625], [7.71, 18.3, 22.625], [7.71, 15.773, 22.625], [7.71, 28.41, 22.625], [12.327, 25.883, 22.625], [12.327, 23.355, 22.625], [12.327, 20.828, 22.625], [12.327, 18.3, 22.625], [12.327, 15.773, 22.625], [12.327, 28.41, 22.625], [11.173, 27.147, 24.358], [11.173, 24.619, 24.358], [11.173, 22.092, 24.358], [11.173, 19.564, 24.358], [11.173, 17.037, 24.358], [11.173, 14.509, 24.358], [8.865, 27.147, 24.358], [8.865, 24.619, 24.358], [8.865, 22.092, 24.358], [8.865, 19.564, 24.358], [8.865, 17.037, 24.358], [8.865, 14.509, 24.358], [6.556, 27.147, 24.358], [6.556, 24.619, 24.358], [6.556, 22.092, 24.358], [6.556, 19.564, 24.358], [6.556, 17.037, 24.358], [6.556, 14.509, 24.358]]}, "notes_on_the_results": {"warnings": ["The film lies on a reconstruction that, when bare, is 0.61 J/m² above the other. The work to part assumes that the face has time to rebuild as it's bared, and would be 1.08 J/m² if it hadn't. A film that is laid cold may stay on the lower reconstruction, where it takes 0.36 J/m² to part.", "The face's reconstructions come from short searches, so the film or the bare face may prefer yet another."], "why_null": "work_to_part_by_PET_MAD_J_per_m2 and given_back_as_sides_relax_J_per_m2 weren't calculated for the slabs that give the work to part. Values of ceramic_surface_energy_mean_of_both_faces_J_per_m2 that aren't known to be sound are left out."}, "run_times": ["search of a film's placings with PET-MAD (168 atoms): 260 s on 16 vCPUs (AMD EPYC).", "r²SCAN+rVV10 relaxation of a slab (168 atoms): 630 s on 60 vCPUs (AMD EPYC).", "r²SCAN+rVV10 relaxation of a slab, 4 runs (72 to 96 atoms): 282 to 2,654 s each on 16 vCPUs (AMD EPYC, Intel Xeon).", "r²SCAN+rVV10 single point of a bare slab, 2 runs (96 atoms): 55 to 129 s each on 16 vCPUs (Intel Xeon).", "r²SCAN+rVV10 single point of a bare film, with spin, in the DFT code, 2 runs (72 atoms): 195 to 208 s each on 16 vCPUs (AMD EPYC, Intel Xeon).", "r²SCAN+rVV10 single point of a joined cell, with spin, in the DFT code, 2 runs (168 atoms): 274 to 476 s each on 32 vCPUs (AMD EPYC, Intel Xeon).", "r²SCAN+rVV10 single point of a crystal (12 atoms): 40 s on 16 vCPUs (Intel Xeon).", "HSE06 single point of a crystal (12 atoms): 16 s on 16 vCPUs (Intel Xeon).", "search of a film's placings with PET-MAD (168 atoms): 213 s on 16 vCPUs (AMD EPYC).", "r²SCAN+rVV10 relaxation of a joined cell, with spin, in the DFT code (168 atoms): 995 s on 32 vCPUs (AMD EPYC).", "r²SCAN+rVV10 relaxation of a bare slab, 2 runs (96 atoms): 84 to 367 s each on 16 vCPUs (Intel Xeon).", "r²SCAN+rVV10 relaxation of a bare film, with spin, in the DFT code, 2 runs (72 atoms): 1,152 to 2,982 s each on 16 vCPUs (Intel Xeon)."]}